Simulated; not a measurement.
{"formula": "Ba2MgBiSb", "space_group": "Cmc2_1", "property": "surface energy and band edges", "of": {"face": "(0 2 1)", "terminations": ["BaBi, with Mg at 0.64 Å beneath it as cut", "BaSb, with Ba at 0.13 Å beneath it as cut"]}, "method": {"name": "r²SCAN+rVV10 on a slab", "program": "dft"}, "notes": ["The slab's two sides differ, so its energy and stress are their means, and any pair of numbers is in the order of the terminations.", "The slab is bare and stoichiometric. A learned potential (PET-OMat) chose its cut.", "The values leave out spin–orbit coupling.", "The remaining notes are on the crystal's structure and ground state.", "The ground state's two gaps alone don't show whether spin–orbit coupling has inverted the bands.", "Without spin–orbit coupling, the gap in r²SCAN+rVV10 of a compound of Pb, Bi or Po can be far wider than the real one, as it is in PbTe and Bi₂Te₃.", "With spin–orbit coupling a gap in r²SCAN+rVV10 is usually too narrow, unless the bands are inverted, so it needn't be nearer the real one than the gap without."], "caution": "Some of these results are doubtful; see the notes after them.", "structure": {"cell": {"a": 4.957, "b": 18.597, "c": 8.423}, "sites": [["Ba", "4a", 0, 0.033, 0], ["Ba", "4a", 0, 0.2022, 0.3171], ["Mg", "4a", 0, 0.4085, 0.145], ["Bi", "4a", 0, 0.1693, 0.7258], ["Sb", "4a", 0, 0.44, 0.7946]], "relaxed_in": "r²SCAN+rVV10", "starting_structure": "a calculated one from the Open Quantum Materials Database", "slab": {"atoms": 40, "thickness_A": 25.0, "surface_cell": {"a": 4.96, "b": 12.79, "gamma": 101.2}}}, "values": {"mean_surface_energy_J_per_m2": null, "ionisation_energy_eV": null, "electron_affinity_eV": null}, "ground_state": {"method": "r²SCAN+rVV10", "program": "dft", "energy_above_hull_meV_per_atom": 5, "magnetic_order": "none"}, "notes_on_the_results": {"notes": ["As cut, the slab has an electric field inside, from a polar cut or from charge that passes between its sides, and it wasn't relaxed. Another termination of this face needn't have one. Such a field tilts a slab's levels, and makes its energy depend on its thickness. So its figures are unreliable, and none is given as a value.", "The cut breaks 4.8 Ba–Bi (3.43 to 3.53 Å), 3.2 Ba–Sb (3.54 Å) and 1.6 Mg–Sb (3.09 Å) bonds per nm², besides 4.8 Ba–Mg (4.03 to 4.10 Å) and 1.6 Ba–Ba (4.13 Å) contacts, for the two new faces together."], "on_the_method": {"known_error": "None applies, since it gives no value."}}, "run_times": {"this_property": ["The learned potential PET-OMat, first guess at the structure, which DFT may not use (10 atoms): 11 s on 4 vCPUs (Intel Xeon).", "The learned potential PET-OMat, screening and relaxations of candidate slabs, 3 runs (at most 128 atoms): from 24 s (1 face) to 3.1 min (13 faces) on 16 vCPUs (AMD EPYC), summing to 4.2 min.", "r²SCAN+rVV10 relaxation in a fixed cell, 7 runs (cell with vacuum): from 26 s (20 atoms, 15 k-points, 4 steps) to 19 min (80 atoms, 16 k-points, 7 steps) on 16 vCPUs (Intel Xeon), summing to 34 min.", "r²SCAN+rVV10 single point, 16 runs: from 16 s (20 atoms, 72 k-points) to 9.6 min (80 atoms, 33 k-points, cell with vacuum) on 16 vCPUs, summing to 43 min.", "r²SCAN+rVV10 single point, 3 runs: from 28 s (20 atoms, 8 k-points, cell with vacuum) to 38 s (10 atoms, 96 k-points) on 4 vCPUs (Intel Xeon), summing to 1.7 min.", "r²SCAN+rVV10 single point with band energies, 3 runs (cell with vacuum): from 2.1 min (30 atoms, 24 k-points, bands at 22 k-points) to 15 min (80 atoms, 33 k-points, bands at 13 k-points) on 16 vCPUs (Intel Xeon), summing to 25 min.", "r²SCAN+rVV10 single point with band energies (10 atoms, 48 k-points, bands at 1 k-point): 16 s on 4 vCPUs (Intel Xeon).", "HSE06 single point with band energies (10 atoms, 48 k-points, bands at 2 k-points): 39 s on 32 vCPUs (AMD EPYC).", "HSE06 single point, 3 runs (cell with vacuum): from 1.7 min (20 atoms, 8 k-points) to 16 min (60 atoms, 5 k-points) on 16 vCPUs (Intel Xeon), summing to 21 min.", "Together these used 34 vCPU-hours.", "These runs were for 4 cuts of its faces together."]}}